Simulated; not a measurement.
{"formula": "Yb2Ti2O7", "space_group": "Fd-3m", "property": "relaxed structure and ground state", "method": {"name": "r²SCAN", "program": "VASP 6.6.1", "in_general": "The crystal is relaxed with density functional theory in VASP, a plane-wave PAW code, using r²SCAN, a meta-GGA functional, with spin. DFT starts from a learned potential's guess (PET-MAD or PET-OMat) where that lies near the starting structure, and from the starting structure too where the guess goes far. A few collinear magnetic orders are tried wherever a moment survives, and the relaxation keeps the starting symmetry unless such an order lowers it. All this is at 0 K, for perfectly ordered crystals, without zero-point energy, spin–orbit coupling, a Hubbard U or long-range dispersion forces. VASP gives the energies, forces and stresses, and our own optimiser moves the atoms and the cell, with the stress corrected for the finite cutoff.", "caveats": ["r²SCAN binds trivalent Yb too weakly, by about 0.6 eV for each Yb atom beyond its usual error, and divalent YbCl₂ by 0.4, in our tests against measurement. It also puts Yb's filled 4f levels too high, which narrows the gap of a compound of divalent Yb or closes it."]}, "notes": ["r²SCAN binds trivalent Yb too weakly, by about 0.6 eV for each Yb atom beyond its usual error, and divalent YbCl₂ by 0.4, in our tests against measurement. It also puts Yb's filled 4f levels too high, which narrows the gap of a compound of divalent Yb or closes it."], "values": {"volume_Å3_per_atom": 11.43, "density_g_per_cm3": 7.31, "formation_energy_eV_per_atom": -3.46, "cohesive_energy_eV_per_atom": 6.47, "band_gap_eV": 0.66, "least_direct_gap_eV": 0.66, "magnetic_order": "ferromagnetic", "net_spin_moment_μB_per_formula_unit": 2.0, "largest_atomic_spin_moment_μB": 0.89}, "structure": {"origin_choice": 2, "cell": {"a": 10.021}, "sites": [["Yb", "16c", 0, 0, 0], ["Ti", "16d", 0.5, 0.5, 0.5], ["O", "8a", 0.125, 0.125, 0.125], ["O", "48f", 0.4187, 0.125, 0.125]], "relaxed_in": "r²SCAN", "starting_structure": "a measured one from the Crystallography Open Database", "before_relaxation": {"space_group": "Fd-3m", "origin_choice": 2, "cell": {"a": 10.034}, "sites": [["Yb", "16c", 0, 0, 0], ["Ti", "16d", 0.5, 0.5, 0.5], ["O", "8a", 0.125, 0.125, 0.125], ["O", "48f", 0.419, 0.125, 0.125]]}}, "measured": ["Measured at 293 K: a = 10.034 Å (Uno et al., Journal of the Ceramic Society of Japan 126, 341, 2018; COD 1549366). The relaxed volume is 0.4% smaller. In the measured cell, the relaxed fractional coordinates put every atom within 0.01 Å of its measured place."], "notes_on_the_results": {"notes": ["Relaxed Yb₂Ti₂O₇: space group Fd-3m, 22 atoms in the primitive cell, 11.43 Å³ per atom, 7.31 g/cm³", "Neighbours: Yb has 8 O (2 at 2.17 and 6 at 2.45 Å, the nearest two 180° apart). Ti has 6 O at 1.95 Å [TiO₆ octahedron, angles 83 to 97°]. O1 has 4 Yb at 2.17 Å. O2 has 2 Ti at 1.95 Å (131° apart) and 2 Yb at 2.45 Å. The shortest Yb–Yb distance is 3.54 Å, Yb–Ti 3.54 Å and Ti–Ti 3.54 Å.", "Formation energy: −3.460 eV per atom, from fcc Yb (space group Fm-3m), ω-Ti (space group P6/mmm, lower in r²SCAN than its usual form) and O₂ molecules.", "Magnetism: undecided, since a search that included doubled cells couldn't be completed, and an order in one may lie lower. The results here are for the lowest order that was found without doubling the cell, which is ferromagnetic, with a net moment of 2.00 μB per formula unit (μ₀M = 0.185 T). The moments within atomic spheres, whose radii are about 0.4 of each atom's shortest bond and so grow with it, are Yb 0.89, O1 0.06 μB.", "This is the lowest state found from three collinear starts (one more did not converge). On the structure relaxed from parallel spins, rougher runs with fewer k-points give the states these energies in meV per Yb, by the share of Yb–Yb pairs that are opposed: parallel, 0; 2/3 at 3.54 Å, +1.3; no moments, +581. With the full k-points, and relaxed only where that promised a gain, the best other state lies 1.4 meV per Yb higher. In the list, the state at +581 is a metal.", "Band gap (r²SCAN): 0.66 eV, direct, at Γ. Both edges belong to the minority spin."]}, "run_times": {"this_calculation": ["VASP, r²SCAN single point, 6 runs (22 atoms): from 8.9 min (4×4×4 k-mesh, light settings) to 61 min (128 k-points, spin-polarised) on 4 vCPUs (AMD EPYC), summing to 3.4 h.", "VASP, r²SCAN single point (22 atoms, 5×5×5 k-mesh, spin-polarised): 32 min on 16 vCPUs (AMD EPYC).", "The learned potential PET-OMat, finite-difference Hessian to precondition DFT's relaxation, 2 runs (22 atoms): 7 to 11 s each on 4 vCPUs.", "VASP, r²SCAN relaxation, 2 runs (22 atoms, 4×4×4 k-mesh, spin-polarised): 11 min (1 step) and 61 min (6 steps) on 16 vCPUs.", "VASP, r²SCAN single point, unfinished (44 atoms, 32 k-points, spin-polarised, light settings): 6.0 h on 16 vCPUs (AMD EPYC).", "VASP, r²SCAN single point with band energies (22 atoms, 5×5×5 k-mesh, bands at 35 k-points, spin-polarised): 48 min on 16 vCPUs (Intel Xeon).", "Together these used 150 vCPU-hours."]}}